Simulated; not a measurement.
{"material": "Hf0.5Zr0.5O2 with Sc on 6.25% of the cation sites and compensating vacancies on 1.56% of the O sites, as a (111) film at -2% biaxial strain", "wanted": "its permittivity, stiffness and piezoelectric constants", "series": ["Hf0.5Zr0.5O2 with 2 X on cation sites and 1 anion vacancy, in a cell of 32 formula units, as a (111) film at -2% strain: the element X changes", "Hf0.5Zr0.5O2 with 2 Sc on cation sites and 1 anion vacancy, in a cell of 32 formula units, as a (111) film: the strain changes", "Fluorite oxides with 2 Sc on cation sites and 1 anion vacancy, in a cell of 32 formula units, as a (111) film at -2% strain: the host changes", "Hf0.5Zr0.5O2 with 2n Sc on cation sites and n anion vacancies, in a cell of 32 formula units, as a (111) film at -2% strain: the number n changes"], "method": "Plane-wave PAW DFT in our DFT code, at 0 K, in a neutral periodic cell of 32 formula units, Hf15Zr15Sc2O63, with a smooth cutoff centred at 570 eV (510 in HSE06). Structures were searched with the learned potential PET-MAD, and relaxed on the forces of r²SCAN+rVV10. The cations are in one fixed quasi-random arrangement. Vacancies and guest anions are on the lowest sites that a search of each stress-free phase found. The search for the tetragonal phase leans against forms in which Hf and Zr lose their eighth bond, so such a form can lie lower. The film is a bulk cell with no surfaces, whose plane is held at this strain from the same composition's stress-free polar phase (positive is tensile). It can stretch and shear out of that plane. The other phases are clamped to that plane, each in the lowest of the orientations that fit it best. One that wasn't found may last in an orientation that fits less well. Values in r²SCAN, PBEsol and LDA are each relaxed again in that functional, on its own lattice. Gaps are between the last filled and the first empty level on four k-points that include Γ, after a search for lower electronic states, and HSE06's are on the r²SCAN+rVV10 structures. Optical permittivities and Born charges are by perturbation theory, on k-points that our DFT code refines. The ions' harmonic response, the stiffness and the Berry phases are by finite differences on the k-point (¼, ¼, ¼).", "definitions": "Permittivities are relative and at fixed strain, stiffnesses are at fixed field, and piezoelectric constants are the proper ones. All are those of one domain, with no part from moving walls, hopping defects or a change of phase. Axes 1, 2 and 3 are x, y and z, which lie along or near each cell's a, b and c. In the polar phase a is the long axis, and c points along the polarisation as counted from the fluorite structure. The tetragonal phase has a cell like the fluorite's, and its fourfold axis is that of its largest shift, which is usually a. d33f is along the normal of the film, with the plane across it clamped. A mean is a third of the trace. Stiffnesses are the slopes of the stress in the strained state, and C13 is that of σ3. The effective polar frequency is that at which one vibration with all the Born charges' strength would give the ions' part of the permittivity. The shifts are means along axis 3, for a field or a strain along it, and linearity is tested only there. Coordinations are Hoppe's effective ones.", "known_errors": ["Mean errors of r²SCAN+rVV10 against measurements at room temperature, with marks that were set beforehand: monoclinic and polar fluorites' static permittivity, 17% on 4 values (mark 25%); bulk yttria-stabilised zirconia's static permittivity, 21% on 4 values (mark 20%) and 44% on 1 change with doping, which misses; doped tetragonal and cubic films' static permittivity, 41% on 6 values (mark 25%), which misses; yttria-stabilised zirconia's optical permittivity, 9% on 1 value (mark 10%).", "For HfO2 and its alloys alone, the sizes were off by these amounts: static permittivity −31 to +145% (8 values).", "For ZrO2 and its alloys alone, the sizes were off by these amounts: static permittivity −11 to +27% (6 values); optical permittivity +9% (1 value).", "Laboratories differ by up to about half on these permittivities. Stiffnesses, piezoelectric constants, strained films and uncompensated vacancies weren't checked against measurements.", "Against denser k-meshes, in one or two doped cells, the semilocal permittivities, stiffnesses and e33 moved by 0.2% at most, and the shears' e by under 2%, but the one k-point splits tetragonal HfO2's two equal principal values by up to 6%.", "In 16 polar cells VASP, along our DFT code's patterns of shifts, differed on average by 2.9% in the ions' part of ε33, 3.7% in e33 and 0.6% in C33.", "In 3 doped hafnias, the standard deviation between two or three quasi-random arrangements was 0 to 2% in the monoclinic phase's mean static permittivity, 1 to 5% in the polar one's, 18 to 39% in the tetragonal one's and 7 to 43% in e33.", "In 5 doped zirconias, the standard deviation between two or three quasi-random arrangements was 0 to 1% in the monoclinic phase's mean static permittivity, 1 to 10% in the polar one's, 2 to 7% in the tetragonal one's and 3 to 32% in e33."], "doubts": ["Some of these results are doubtful; see the notes after them."], "phases": {"polar orthorhombic (Pca2₁)": {"mean_static_permittivity": {"r²SCAN+rVV10": 21.7, "r²SCAN": 22.2, "PBEsol": 22.9, "LDA": 21.8}, "static_permittivity_normal_to_the_film": {"r²SCAN+rVV10": 22.4, "r²SCAN": 23.0, "PBEsol": 23.7, "LDA": 22.4}, "static_permittivity_11_22_33": {"r²SCAN+rVV10": [18.8, 22.4, 23.7], "r²SCAN": [19.3, 23.1, 24.2], "PBEsol": [20.0, 24.1, 24.6], "LDA": [19.0, 22.9, 23.6]}, "mean_optical_permittivity": {"r²SCAN+rVV10": 4.86, "r²SCAN": 4.84, "PBEsol": 5.29, "LDA": 5.29}, "e33_C_per_m2": {"r²SCAN+rVV10": -1.67, "r²SCAN": -1.43, "PBEsol": -1.59, "LDA": -1.86}, "e31_C_per_m2": {"r²SCAN+rVV10": -0.85, "r²SCAN": -1.01, "PBEsol": -0.83, "LDA": -0.56}, "e32_C_per_m2": {"r²SCAN+rVV10": -1.61, "r²SCAN": -1.55, "PBEsol": -1.53, "LDA": -1.55}, "e15_C_per_m2": {"r²SCAN+rVV10": -0.1, "r²SCAN": -0.13, "PBEsol": -0.1, "LDA": -0.04}, "e24_C_per_m2": {"r²SCAN+rVV10": 0.72, "r²SCAN": 0.72, "PBEsol": 0.76, "LDA": 0.79}, "d33f_pm_per_V": {"r²SCAN+rVV10": -2.7, "r²SCAN": -2.83, "PBEsol": -2.65, "LDA": -2.39}, "C11_C22_C33_GPa": {"r²SCAN+rVV10": [422, 408, 400], "r²SCAN": [408, 408, 406], "PBEsol": [405, 391, 385], "LDA": [433, 410, 395]}, "C23_C13_C12_GPa": {"r²SCAN+rVV10": [141, 140, 181], "r²SCAN": [141, 133, 172], "PBEsol": [139, 138, 176], "LDA": [147, 155, 196]}, "C44_C55_C66_GPa": {"r²SCAN+rVV10": [89, 95, 130], "r²SCAN": [87, 90, 126], "PBEsol": [82, 88, 123], "LDA": [86, 96, 131]}, "gap_eV": {"r²SCAN+rVV10": 3.87, "r²SCAN": 3.94, "PBEsol": 3.46, "LDA": 3.42, "HSE06": 5.01}, "lattice_constants_A": {"r²SCAN+rVV10": [5.191, 5.001, 5.051], "r²SCAN": [5.205, 5.013, 5.066], "PBEsol": [5.183, 4.996, 5.045], "LDA": [5.139, 4.959, 5.003]}, "what_explains_them_in_r²SCAN+rVV10": {"angles_deg": [88.4, 88.5, 88.7], "volume_per_cation_site_A3": 32.75, "density_g_per_cm3": 8.149, "by_element": {"Sc": {"coordination": 6.3, "bond_A": 2.123, "bader_charge_e": 2.11, "mean_born_charge_e": 3.93, "shift_against_O_pm_per_MV_per_cm": 0.88, "shift_against_O_pm_per_percent_of_strain": -1.37}, "Hf": {"coordination": 6.7, "bond_A": 2.115, "bader_charge_e": 2.72, "mean_born_charge_e": 5.21, "shift_against_O_pm_per_MV_per_cm": 0.75, "shift_against_O_pm_per_percent_of_strain": -1.16}, "Zr": {"coordination": 6.7, "bond_A": 2.128, "bader_charge_e": 2.68, "mean_born_charge_e": 5.31, "shift_against_O_pm_per_MV_per_cm": 0.8, "shift_against_O_pm_per_percent_of_strain": -1.19}, "O": {"coordination": 3.4, "bond_A": 2.12, "bader_charge_e": -1.35, "mean_born_charge_e": -2.63}}, "mean_stress_in_the_plane_GPa": -8.2, "anions'_mean_polar_shift_A": 0.282, "vacancies'_and_guest_anions'_sites": [{"what": "anion vacancy", "bonded_sites": ["Hf", "Sc", "Zr"], "nearest_dopant_A": 2.0}], "effective_polar_frequency_per_cm": 322, "ions'_part_of_the_permittivity_33": {"linear": 18.9, "between fields of ±1 MV/cm": 18.9}, "with_the_ions_clamped": {"e33_C_per_m2": 0.62, "C33_GPa": 457}, "ions'_part_of_e33_C_per_m2": {"linear": -2.28, "between strains of ±0.5%": -2.29}}}, "tetragonal (P4₂/nmc)": {"orientation": "It has its fourfold axis at about 55° to the film's normal.", "mean_static_permittivity": {"r²SCAN+rVV10": 33.4, "r²SCAN": 34.3, "PBEsol": 38.4, "LDA": 45.8}, "static_permittivity_normal_to_the_film": {"r²SCAN+rVV10": 35.9, "r²SCAN": 33.0, "PBEsol": 35.7, "LDA": 65.8}, "static_permittivity's_principal_values": {"r²SCAN+rVV10": [18.6, 37.3, 44.3], "r²SCAN": [18.5, 39.3, 45.2], "PBEsol": [19.9, 39.6, 55.7], "LDA": [20.4, 35.3, 81.7]}, "mean_optical_permittivity": {"r²SCAN+rVV10": 4.84, "r²SCAN": 4.77, "PBEsol": 5.24, "LDA": 5.36}, "gap_eV": {"r²SCAN+rVV10": 4.35, "r²SCAN": 4.33, "PBEsol": 3.89, "LDA": 4.05, "HSE06": 5.49}, "lattice_constants_A": {"r²SCAN+rVV10": [5.196, 5.069, 5.071], "r²SCAN": [5.241, 5.098, 5.094], "PBEsol": [5.199, 5.072, 5.073], "LDA": [5.095, 4.996, 5.002]}, "share_of_Hf_and_Zr_with_eight_bonds_of_those_that_vacancies_allow": {"r²SCAN+rVV10": 0.53, "r²SCAN": 0.34, "PBEsol": 0.5, "LDA": 0.99}, "what_explains_them_in_r²SCAN+rVV10": {"angles_deg": [87.5, 88.3, 87.9], "volume_per_cation_site_A3": 33.32, "density_g_per_cm3": 8.011, "by_element": {"Sc": {"coordination": 6.2, "bond_A": 2.137, "bader_charge_e": 2.12, "mean_born_charge_e": 3.93, "shift_against_O_pm_per_MV_per_cm": 1.35}, "Hf": {"coordination": 6.4, "bond_A": 2.12, "bader_charge_e": 2.73, "mean_born_charge_e": 5.21, "shift_against_O_pm_per_MV_per_cm": 1.36}, "Zr": {"coordination": 6.6, "bond_A": 2.145, "bader_charge_e": 2.69, "mean_born_charge_e": 5.32, "shift_against_O_pm_per_MV_per_cm": 1.4}, "O": {"coordination": 3.3, "bond_A": 2.134, "bader_charge_e": -1.36, "mean_born_charge_e": -2.63}}, "mean_stress_in_the_plane_GPa": -1.6, "anions'_mean_tetragonal_shift_along_a_b_c_A": [0.27, 0.01, 0.02], "vacancies'_and_guest_anions'_sites": [{"what": "anion vacancy", "bonded_sites": ["Hf", "Hf", "Sc", "Zr"], "nearest_dopant_A": 2.1}], "effective_polar_frequency_per_cm": 243, "ions'_part_of_the_permittivity_33": {"linear": 33.2, "between fields of ±1 MV/cm": 33.8}}}, "monoclinic (P2₁/c)": {"orientation": "It has its long axis (when stress-free) at about 55° to the film's normal, its twofold axis at about 55° to the film's normal and the normal within its acute angle.", "mean_static_permittivity": {"r²SCAN+rVV10": 22.0, "r²SCAN": 21.6, "PBEsol": 22.2}, "static_permittivity_normal_to_the_film": {"r²SCAN+rVV10": 21.6, "r²SCAN": 21.4, "PBEsol": 22.0}, "static_permittivity's_principal_values": {"r²SCAN+rVV10": [16.8, 21.6, 27.6], "r²SCAN": [16.3, 21.3, 27.2], "PBEsol": [17.2, 21.8, 27.5]}, "mean_optical_permittivity": {"r²SCAN+rVV10": 4.71, "r²SCAN": 4.67, "PBEsol": 5.1}, "gap_eV": {"r²SCAN+rVV10": 4.2, "r²SCAN": 4.25, "PBEsol": 3.76, "HSE06": 5.35}, "lattice_constants_A": {"r²SCAN+rVV10": [5.053, 5.14, 5.319], "r²SCAN": [5.06, 5.159, 5.349], "PBEsol": [5.044, 5.14, 5.322]}, "no_value": {"LDA": "It distorted past our own limits for counting it as that phase. It ended 0.28 Å rms from the pure monoclinic phase, with 2 atoms over 0.7 Å from its sites, and 50% of the way to the tetragonal phase."}, "what_explains_them_in_r²SCAN+rVV10": {"angles_deg": [84.1, 87.1, 88.7], "volume_per_cation_site_A3": 34.3, "density_g_per_cm3": 7.781, "by_element": {"Sc": {"coordination": 5.8, "bond_A": 2.123, "bader_charge_e": 2.12, "mean_born_charge_e": 3.91, "shift_against_O_pm_per_MV_per_cm": 0.51}, "Hf": {"coordination": 6.4, "bond_A": 2.111, "bader_charge_e": 2.72, "mean_born_charge_e": 5.17, "shift_against_O_pm_per_MV_per_cm": 0.52}, "Zr": {"coordination": 6.3, "bond_A": 2.124, "bader_charge_e": 2.69, "mean_born_charge_e": 5.27, "shift_against_O_pm_per_MV_per_cm": 0.46}, "O": {"coordination": 3.3, "bond_A": 2.122, "bader_charge_e": -1.35, "mean_born_charge_e": -2.61}}, "mean_stress_in_the_plane_GPa": -2.2, "vacancies'_and_guest_anions'_sites": [{"what": "anion vacancy", "bonded_sites": ["Hf", "Sc", "Zr"], "nearest_dopant_A": 1.9}], "effective_polar_frequency_per_cm": 310, "ions'_part_of_the_permittivity_33": {"linear": 12.4, "between fields of ±1 MV/cm": 12.4}}}}, "changes": {"from": "Hf0.5Zr0.5O2 with Sc on 6.25% of the cation sites and compensating vacancies on 1.56% of the O sites, as a (111) film at 0% biaxial strain", "the polar phase's static permittivity normal to the film": {"r²SCAN+rVV10": 0.0, "r²SCAN": 0.0, "PBEsol": 0.0, "LDA": 0.0, "methods_agree_on_the_sign": "too close to tell"}, "the polar phase's e33, in C/m²": {"r²SCAN+rVV10": -0.43, "r²SCAN": -0.33, "PBEsol": -0.41, "LDA": -0.51, "methods_agree_on_the_sign": "yes"}, "the polar phase's d33 with its plane clamped, in pm/V": {"r²SCAN+rVV10": -1.17, "r²SCAN": -1.19, "PBEsol": -1.23, "LDA": -1.21, "methods_agree_on_the_sign": "yes"}, "the tetragonal phase's static permittivity normal to the film, with its fourfold axis at about 55° to the film's normal": {"r²SCAN+rVV10": -15.6, "r²SCAN": -45.2, "PBEsol": -17.2, "LDA": 24.1, "methods_agree_on_the_sign": "no"}, "the monoclinic phase's static permittivity normal to the film, with its long axis (when stress-free) at about 55° to the film's normal, its twofold axis at about 55° to the film's normal and the normal within its acute angle": {"r²SCAN+rVV10": -1.1, "r²SCAN": -1.7, "PBEsol": -1.1, "methods_agree_on_the_sign": "yes", "note": "In at least one method the other case's monoclinic cell is far from its pure phase."}}, "r²SCAN+rVV10_structure_of_the_polar_phase": {"cell_A": [[10.38, 0.123, 0.156], [0.108, 10.001, 0.156], [0.108, 0.123, 10.101]], "fractional_positions": {"Sc": "0.9855 0.9958 0.9979; 0.7732 0.4711 0.7395", "Hf": "0.9836 0.9909 0.5024; 0.0177 0.7608 0.2522; 0.9837 0.4926 0.4987; 0.0168 0.2559 0.7517; 0.7344 0.7575 0.4997; 0.7336 0.2579 0.4992; 0.5011 0.7641 0.7411; 0.5152 0.7591 0.2496; 0.4873 0.4922 0.0012; 0.4859 0.4905 0.5012; 0.5182 0.2605 0.7525; 0.2656 0.9886 0.2466; 0.2310 0.7613 0.0012; 0.2304 0.7590 0.4989; 0.2322 0.2600 0.0016", "Zr": "0.0136 0.7578 0.7557; 0.9826 0.4928 0.9981; 0.0178 0.2569 0.2492; 0.7661 0.9876 0.7503; 0.7685 0.9926 0.2521; 0.7438 0.7665 0.0168; 0.7655 0.4899 0.2524; 0.7363 0.2594 0.0013; 0.4863 0.9929 0.9942; 0.4853 0.9958 0.4967; 0.5151 0.2590 0.2506; 0.2591 0.9921 0.7495; 0.2661 0.4882 0.7497; 0.2654 0.4912 0.2489; 0.2328 0.2592 0.4994", "O": "0.8664 0.8552 0.8789; 0.8799 0.8490 0.6261; 0.8710 0.8535 0.3788; 0.8825 0.8529 0.1306; 0.9083 0.5973 0.8232; 0.8161 0.5866 0.5667; 0.9350 0.5886 0.3175; 0.8148 0.5883 0.0718; 0.8745 0.3474 0.8743; 0.8833 0.3476 0.6225; 0.8687 0.3538 0.3761; 0.8827 0.3556 0.1248; 0.9340 0.0846 0.8081; 0.8127 0.0845 0.5662; 0.9350 0.0877 0.3210; 0.8170 0.0897 0.0717; 0.6205 0.8595 0.8705; 0.6296 0.8922 0.6244; 0.6173 0.8919 0.3736; 0.6321 0.8999 0.1252; 0.5708 0.6545 0.5797; 0.6849 0.6628 0.3199; 0.5711 0.6588 0.0669; 0.6222 0.3991 0.8731; 0.6319 0.3893 0.6235; 0.6177 0.3948 0.3753; 0.6323 0.3947 0.1257; 0.6797 0.1534 0.8251; 0.5640 0.1603 0.5690; 0.6840 0.1615 0.3214; 0.5635 0.1612 0.0665; 0.3638 0.8541 0.8720; 0.3769 0.8538 0.6199; 0.3675 0.8522 0.3723; 0.3846 0.8527 0.1207; 0.4445 0.5894 0.8183; 0.3202 0.5919 0.5710; 0.4360 0.5886 0.3189; 0.3187 0.5908 0.0676; 0.3719 0.3541 0.8757; 0.3835 0.3528 0.6250; 0.3697 0.3563 0.3763; 0.3815 0.3532 0.1239; 0.4372 0.0823 0.8096; 0.3136 0.0871 0.5650; 0.4344 0.0858 0.3132; 0.3180 0.0870 0.0640; 0.1166 0.8931 0.8749; 0.1296 0.8932 0.6247; 0.1178 0.8964 0.3751; 0.1353 0.8929 0.1275; 0.1818 0.6564 0.8227; 0.0661 0.6574 0.5710; 0.1849 0.6612 0.3216; 0.0639 0.6611 0.0696; 0.1181 0.3957 0.8730; 0.1321 0.3955 0.6247; 0.1173 0.3946 0.3734; 0.1336 0.3977 0.1236; 0.1878 0.1646 0.8190; 0.0650 0.1587 0.5681; 0.1882 0.1611 0.3159; 0.0679 0.1629 0.0677"}}, "notes_on_the_results": {"doubts": ["In r²SCAN+rVV10, r²SCAN and PBEsol the tetragonal cell has distorted with the cell's own period, and only 34 to 53% of the Hf and Zr that could have eight bonds keep them. That can halve its permittivity. The other methods are in a less distorted form.", "In every method the monoclinic cell lies 36 to 43% of the way from the pure phase to the tetragonal phase, so its permittivity can be far from an undistorted one's."]}, "run_times": ["one phase's search with PET-MAD, and its r²SCAN+rVV10 relaxations in our DFT code, 3 runs (95 atoms): 752 to 953 s each on 4 vCPUs (AMD EPYC).", "one phase's search with PET-MAD, and its r²SCAN+rVV10 relaxations in our DFT code, 3 runs (95 atoms): 1,273 to 1,340 s each on 8 vCPUs (AMD EPYC).", "one phase's r²SCAN+rVV10 relaxations in our DFT code as a clamped film, with starts and steps from PET-MAD, 3 runs (95 atoms): 182 to 426 s each on 8 vCPUs (AMD EPYC).", "r²SCAN+rVV10 relaxations and responses to fields and strains, for 3 phases, in our DFT code (95 atoms): 2,788 s on 16 vCPUs (AMD EPYC).", "the phases relaxed again in r²SCAN, in our DFT code, with steps from PET-MAD (95 atoms): 284 s on 8 vCPUs (AMD EPYC).", "r²SCAN relaxations and responses to fields and strains, for 3 phases, in our DFT code (95 atoms): 2,155 s on 16 vCPUs (AMD EPYC).", "the phases relaxed again in PBEsol, in our DFT code, with steps from PET-MAD (95 atoms): 219 s on 8 vCPUs (AMD EPYC).", "PBEsol relaxations and responses to fields and strains, for 3 phases, in our DFT code (95 atoms): 1,512 s on 16 vCPUs (AMD EPYC).", "the phases relaxed again in LDA, in our DFT code, with steps from PET-MAD (95 atoms): 218 s on 8 vCPUs (AMD EPYC).", "LDA relaxations and responses to fields and strains, for 2 phases, in our DFT code (95 atoms): 1,361 s on 16 vCPUs (Intel Xeon).", "HSE06 single points in our DFT code, with a search for lower electronic states (95 atoms): 30 s on one H200."]}